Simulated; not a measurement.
{"material": "amorphous SiO₂/largely crystalline HfO₂ with an oxide layer of 75% Al and 25% Ge", "family": "dipole layers between amorphous silica and largely crystalline hafnia", "design": {"dopant": "Ge", "codopant": "Al", "share": 75}, "added_cations_1e14_per_cm2": {"Al": 5.44, "Ge": 1.81}, "method": "Learned potentials made this structure. NEP89 quenched the two films, and PET-MAD relaxed them, and then, with every mass set to 25 u, melted the middle of the stack at 5000 K, held it at 3200 K for 4.5 ps, cooled it to 1400 K in 9 ps and then to 100 K, and relaxed it. r²SCAN at 500 eV (PAW, Γ point, dipole correction) then relaxed it for up to 12 steps, towards 0.12 eV/Å. Atoms tagged 0 stayed where the potentials put them, and those tagged 2 moved as one body. The undoped stacks' and crystalline oxides' values were calculated beforehand in the DFT code, with the same PAW files. A threshold shift is the vacuum step of a blank, which is the same stack with a layer of HfO₂, less this stack's.", "check_against_measurements": "This method missed its check: for six elements, differences between mean shifts were 0.32 V off, where 0.25 was allowed and predicting no change gives 0.44. That supports a large change's direction, and not its size. The other quantities are unchecked. Measured with Al alone, in other stacks: +40 mV for each 10¹⁴/cm² (Suarez-Segovia et al., IEEE Electron Device Letters), and +0.12 V for 0.56 nm of its oxide (Zheng et al., IEEE Transactions on Electron Devices, 2022). No measured shift was compared for Ge.", "limits": "There is no silicon channel, gate metal or fixed charge, and the layer was put at the interface by hand. The potentials have no explicit long-range electrostatics. PET-MAD's energies favour large dipoles more than r²SCAN's do, so it probably exaggerates differences between layers. The slab's free faces can set its gap. The melt's height is fixed by an assumed volume for each oxide, which the added thickness mostly repeats.", "note": "This is one small glass. Its step scatters from glass to glass by 0.6 to 1.2 V, depending on the layer, so only the mean of many is a prediction. A state's shares are as the DFT code divides it among the atoms, and another division would give other shares.", "zero_of_the_shifts": "The blank only adds HfO₂ to HfO₂, which should shift nothing, yet its vacuum step lies 0.26 ± 0.05 V from that of the stack with no layer, for an unknown cause. So the zero of these shifts is unsure by about that much, and those from the blank were mostly more negative than the measured ones.", "threshold_shift_of_all_cells_V": {"mean": 0.224, "standard_error": 0.083, "cells": 125, "mean_from_the_stack_with_no_layer": 0.476}, "r2SCAN": {"vacuum_step_hafnia_less_silica_eV": -2.19, "slab_gap_eV": 3.502, "highest_filled_state_shares": {"O": 0.96, "Si": 0.04, "Hf": 0.0, "Al": 0.0, "Ge": 0.0}, "lowest_empty_state_shares": {"O": 0.39, "Si": 0.0, "Hf": 0.61, "Al": 0.0, "Ge": 0.0}, "threshold_shift_V": 0.801, "largest_force_left_eV_per_angstrom": 0.071, "dopants": {"Al": {"effective_coordination_number": 4.09, "oxygen_bond_angstrom": 1.779, "share_of_its_oxygens_on_Si": 0.48, "share_of_its_oxygens_on_Hf": 0.52}, "Ge": {"effective_coordination_number": 4.44, "oxygen_bond_angstrom": 1.807, "share_of_its_oxygens_on_Si": 0.38, "share_of_its_oxygens_on_Hf": 0.25}}, "Si_O_Si_bridges": 40, "oxygens_on_one_Si": 15, "O_O_bonds": 0}, "structure_from_the_learned_potentials": {"cell_angstrom": [10.5, 10.5, 29.0], "elements": "O O O Si O O Si Si O O O O O O Si O O Si Si O O O Si O O Si Si Si Si O O O Si Si O O O O O O O O O Si O Si O O O O O O Si Si Si O Si O Si O Si O O Si O Si Si O O O O O O O Hf O O O Hf O O O Hf O O O O Hf Hf Hf O Hf Hf Hf O Hf Hf O Hf O Hf Hf O O O Hf Hf O O O O O Hf O O O Hf O O O Hf Hf O Hf O Hf Hf O O O O O O O O O Hf O O O O O O O O Al O O Al Ge O O Al O O O Al O Al O O O Al Ge O", "tags": "001010111011001110000110000011110101011110001100110011000111111100001100212122211211121222112121112111212212211112122212222121111112221122221212111111111111111111111", "positions_angstrom": [[1.993, 1.491, 9.092], [4.124, 2.274, 7.695], [1.955, 10.026, 11.968], [9.264, 4.665, 6.17], [8.72, 8.627, 10.079], [5.684, 2.677, 5.663], [4.818, 9.82, 9.735], [2.739, 3.072, 13.101], [7.811, 0.196, 10.665], [8.797, 4.752, 7.725], [0.961, 6.012, 15.898], [1.002, 5.856, 10.087], [2.145, 7.383, 8.155], [10.11, 0.345, 8.847], [5.255, 4.219, 10.217], [9.218, 0.469, 17.795], [3.785, 3.617, 9.741], [0.971, 0.713, 8.084], [4.201, 2.12, 6.089], [4.209, 0.537, 5.727], [8.827, 8.846, 6.18], [3.89, 2.289, 12.34], [8.756, 10.15, 9.414], [0.707, 1.694, 6.801], [6.186, 9.282, 6.16], [2.077, 8.446, 6.922], [9.853, 7.606, 6.49], [4.667, 9.713, 6.548], [5.288, 1.733, 11.736], [2.739, 7.293, 11.788], [4.771, 5.57, 11.004], [6.472, 4.598, 9.187], [0.854, 7.152, 9.119], [9.53, 2.933, 11.303], [7.365, 2.613, 7.794], [2.562, 4.704, 12.257], [4.688, 10.034, 8.136], [3.461, 9.068, 10.092], [3.251, 3.492, 14.6], [0.937, 8.37, 10.204], [6.236, 1.04, 12.84], [10.065, 7.369, 8.116], [2.804, 2.816, 5.516], [7.881, 3.848, 8.712], [4.931, 0.742, 10.512], [8.258, 3.552, 14.07], [1.689, 9.894, 7.527], [1.978, 3.761, 7.793], [0.332, 5.911, 12.829], [9.184, 4.738, 14.94], [3.549, 8.567, 6.247], [7.71, 10.076, 8.183], [10.468, 9.077, 14.561], [0.985, 5.188, 11.57], [2.926, 2.761, 8.662], [8.186, 3.61, 5.497], [1.425, 3.113, 6.408], [6.002, 8.842, 10.253], [7.422, 9.095, 11.004], [7.38, 8.41, 12.433], [3.728, 6.063, 12.133], [9.995, 1.43, 11.446], [1.429, 8.493, 14.895], [2.254, 8.743, 11.084], [9.304, 6.249, 5.754], [7.235, 2.443, 6.172], [7.643, 9.903, 6.573], [7.726, 0.898, 5.881], [8.715, 3.275, 9.945], [0.423, 3.755, 11.213], [0.268, 4.088, 5.837], [0.856, 7.983, 5.939], [8.143, 4.935, 23.45], [9.002, 6.138, 17.445], [1.599, 3.182, 23.074], [2.073, 1.501, 16.149], [8.141, 1.436, 23.446], [0.128, 10.183, 21.689], [9.514, 8.432, 21.975], [3.926, 1.585, 19.853], [9.262, 1.426, 19.979], [0.126, 3.184, 21.687], [2.237, 7.714, 16.507], [7.452, 9.864, 14.812], [8.944, 4.986, 19.805], [2.85, 10.19, 21.491], [3.793, 8.426, 19.76], [1.6, 10.183, 23.076], [1.6, 6.682, 23.07], [6.85, 6.683, 23.078], [1.93, 9.522, 17.651], [2.458, 3.122, 19.41], [4.266, 8.435, 21.972], [3.089, 10.341, 19.297], [2.894, 8.435, 23.442], [5.459, 8.268, 18.248], [8.114, 6.851, 19.322], [7.313, 9.222, 17.602], [6.847, 3.182, 23.075], [6.923, 1.11, 16.421], [7.38, 5.331, 16.238], [0.254, 5.171, 17.735], [0.451, 1.434, 23.502], [3.929, 6.651, 17.982], [2.894, 4.932, 23.441], [9.514, 1.433, 21.975], [0.7, 0.57, 17.224], [5.703, 8.437, 23.503], [5.376, 3.182, 21.684], [4.589, 2.567, 17.224], [1.557, 1.308, 18.94], [1.27, 4.802, 19.66], [8.372, 3.05, 19.147], [2.852, 6.685, 21.486], [6.867, 1.416, 19.064], [5.378, 6.685, 21.688], [4.261, 1.432, 21.975], [0.453, 4.936, 23.5], [4.121, 7.948, 15.894], [8.102, 10.184, 21.491], [6.849, 10.183, 23.075], [9.512, 4.934, 21.975], [8.144, 8.433, 23.448], [4.826, 4.671, 17.828], [0.453, 8.43, 23.501], [2.66, 6.361, 19.484], [8.103, 10.208, 19.379], [5.235, 5.332, 16.058], [4.722, 10.267, 18.055], [9.265, 8.452, 19.771], [6.496, 6.466, 18.054], [8.1, 6.683, 21.492], [0.128, 6.683, 21.681], [5.702, 4.933, 23.499], [9.931, 3.34, 17.869], [4.065, 4.764, 19.839], [4.265, 4.933, 21.971], [5.7, 1.433, 23.501], [2.847, 3.179, 21.488], [2.893, 1.435, 23.45], [6.628, 8.399, 19.814], [8.098, 3.187, 21.491], [1.257, 6.994, 18.244], [5.38, 10.184, 21.682], [4.8, 1.09, 14.991], [5.058, 6.753, 15.016], [6.877, 4.13, 14.658], [10.256, 10.085, 13.39], [5.736, 1.243, 17.719], [3.637, 2.172, 15.707], [9.454, 7.722, 14.428], [4.423, 6.281, 13.519], [7.712, 8.266, 14.089], [2.737, 4.205, 17.725], [5.955, 3.097, 11.156], [8.226, 1.972, 14.453], [0.724, 0.688, 12.437], [1.448, 2.162, 13.167], [8.2, 10.277, 16.447], [6.836, 7.064, 15.052], [9.975, 9.83, 15.931], [8.7, 3.649, 12.526], [10.343, 6.054, 14.482], [6.622, 1.046, 14.581], [6.898, 3.965, 17.823]]}, "structure_after_r2SCAN": {"cell_angstrom": [10.5, 10.5, 29.0], "elements": "O O O Si O O Si Si O O O O O O Si O O Si Si O O O Si O O Si Si Si Si O O O Si Si O O O O O O O O O Si O Si O O O O O O Si Si Si O Si O Si O Si O O Si O Si Si O O O O O O O Hf O O O Hf O O O Hf O O O O Hf Hf Hf O Hf Hf Hf O Hf Hf O Hf O Hf Hf O O O Hf Hf O O O O O Hf O O O Hf O O O Hf Hf O Hf O Hf Hf O O O O O O O O O Hf O O O O O O O O Al O O Al Ge O O Al O O O Al O Al O O O Al Ge O", "tags": "001010111011001110000110000011110101011110001100110011000111111100001100212122211211121222112121112111212212211112122212222121111112221122221212111111111111111111111", "positions_angstrom": [[1.993, 1.491, 9.092], [4.124, 2.274, 7.695], [1.893, 10.008, 11.996], [9.264, 4.665, 6.17], [8.699, 8.62, 10.071], [5.684, 2.677, 5.663], [4.788, 9.83, 9.728], [2.682, 3.085, 13.061], [7.8, 0.193, 10.663], [8.797, 4.752, 7.725], [0.824, 6.059, 15.859], [0.98, 5.852, 10.082], [2.145, 7.383, 8.155], [10.11, 0.345, 8.847], [5.252, 4.225, 10.212], [9.039, 0.462, 17.796], [3.782, 3.632, 9.736], [0.971, 0.713, 8.084], [4.201, 2.12, 6.089], [4.209, 0.537, 5.727], [8.827, 8.846, 6.18], [3.848, 2.334, 12.301], [8.75, 10.151, 9.412], [0.707, 1.694, 6.801], [6.186, 9.282, 6.16], [2.077, 8.446, 6.922], [9.853, 7.606, 6.49], [4.667, 9.713, 6.548], [5.24, 1.746, 11.709], [2.697, 7.287, 11.749], [4.765, 5.553, 11.052], [6.47, 4.609, 9.188], [0.854, 7.152, 9.119], [9.472, 2.95, 11.333], [7.365, 2.613, 7.794], [2.507, 4.719, 12.247], [4.688, 10.034, 8.136], [3.425, 9.099, 10.103], [3.161, 3.5, 14.571], [0.911, 8.374, 10.195], [6.145, 1.025, 12.83], [10.065, 7.369, 8.116], [2.804, 2.816, 5.516], [7.881, 3.848, 8.712], [4.889, 0.762, 10.486], [8.148, 3.576, 14.091], [1.689, 9.894, 7.527], [1.978, 3.761, 7.793], [0.281, 5.959, 12.824], [9.083, 4.757, 14.958], [3.549, 8.567, 6.247], [7.71, 10.076, 8.183], [10.337, 9.094, 14.539], [0.934, 5.218, 11.574], [2.926, 2.761, 8.662], [8.186, 3.61, 5.497], [1.425, 3.113, 6.408], [5.968, 8.852, 10.246], [7.398, 9.095, 10.981], [7.324, 8.408, 12.41], [3.68, 6.067, 12.126], [9.953, 1.451, 11.447], [1.306, 8.547, 14.893], [2.216, 8.754, 11.08], [9.304, 6.249, 5.754], [7.235, 2.443, 6.172], [7.643, 9.903, 6.573], [7.726, 0.898, 5.881], [8.69, 3.292, 9.962], [0.355, 3.786, 11.268], [0.268, 4.088, 5.837], [0.856, 7.983, 5.939], [7.807, 5.042, 23.443], [8.775, 6.219, 17.436], [1.263, 3.289, 23.067], [1.919, 1.472, 16.098], [7.805, 1.543, 23.438], [-0.208, 10.291, 21.681], [9.178, 8.54, 21.968], [3.625, 1.705, 19.84], [8.977, 1.529, 19.964], [-0.21, 3.292, 21.679], [2.093, 7.765, 16.503], [7.311, 9.864, 14.799], [8.611, 5.088, 19.827], [2.514, 10.297, 21.483], [3.506, 8.504, 19.743], [1.264, 10.29, 23.069], [1.264, 6.789, 23.062], [6.514, 6.79, 23.07], [1.753, 9.563, 17.641], [2.137, 3.195, 19.392], [3.93, 8.542, 21.965], [2.854, 10.435, 19.269], [2.558, 8.542, 23.435], [5.204, 8.339, 18.215], [7.84, 6.957, 19.301], [7.112, 9.236, 17.602], [6.51, 3.29, 23.067], [6.76, 1.102, 16.407], [7.188, 5.372, 16.241], [0.038, 5.253, 17.653], [0.115, 1.541, 23.495], [3.628, 6.704, 17.946], [2.558, 5.04, 23.433], [9.178, 1.54, 21.967], [0.51, 0.579, 17.166], [5.367, 8.544, 23.495], [5.04, 3.289, 21.677], [4.42, 2.61, 17.136], [1.295, 1.359, 18.886], [0.986, 4.912, 19.581], [8.097, 3.162, 19.14], [2.516, 6.792, 21.479], [6.619, 1.49, 19.031], [5.042, 6.792, 21.68], [3.925, 1.54, 21.967], [0.117, 5.043, 23.493], [4.023, 8.039, 15.947], [7.766, 10.291, 21.484], [6.513, 10.29, 23.067], [9.176, 5.041, 21.968], [7.808, 8.54, 23.441], [4.554, 4.709, 17.793], [0.117, 8.538, 23.494], [2.377, 6.478, 19.476], [7.851, 10.3, 19.363], [5.038, 5.403, 16.058], [4.504, 10.357, 18.054], [8.998, 8.545, 19.791], [6.237, 6.545, 18.056], [7.764, 6.79, 21.485], [-0.208, 6.79, 21.673], [5.366, 5.04, 23.492], [9.653, 3.457, 17.875], [3.746, 4.87, 19.816], [3.929, 5.04, 21.963], [5.364, 1.54, 23.494], [2.511, 3.286, 21.48], [2.556, 1.542, 23.443], [6.344, 8.502, 19.799], [7.762, 3.294, 21.483], [1.006, 7.076, 18.185], [5.044, 10.292, 21.674], [4.648, 1.044, 14.951], [4.919, 6.839, 15.029], [6.761, 4.189, 14.647], [10.159, 10.115, 13.376], [5.541, 1.297, 17.658], [3.481, 2.138, 15.645], [9.336, 7.734, 14.405], [4.296, 6.333, 13.542], [7.594, 8.273, 14.069], [2.492, 4.159, 17.681], [5.944, 3.097, 11.152], [8.081, 2.004, 14.485], [0.667, 0.689, 12.428], [1.415, 2.146, 13.149], [8.03, 10.261, 16.447], [6.698, 7.099, 15.053], [9.8, 9.827, 15.906], [8.623, 3.65, 12.557], [10.213, 6.079, 14.447], [6.489, 1.044, 14.57], [6.639, 4.042, 17.829]]}, "run_times": ["melt and quench of 2 cells with the learned potential PET-MAD, 64 runs (165 atoms): 2,256 to 6,742 s each on 4 vCPUs (AMD EPYC, Intel Xeon).", "r²SCAN relaxation, 128 runs (165 atoms): 96 to 715 s each on 16 vCPUs (AMD EPYC, Intel Xeon).", "HSE06 single point, 4 runs (165 atoms): 383 to 537 s each on 16 vCPUs (AMD EPYC)."]}